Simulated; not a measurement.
{"formula": "K2CeDySe4", "space_group": "P2/m", "property": "magnetic ground state among collinear orders", "method": {"name": "r²SCAN+rVV10", "program": "our DFT code", "known_error": "On compounds of Ce, Yb and the actinides in our tests, it told rightly whether a magnet has a net moment or is an antiferromagnet in 29 of 41, and gave moments to 30 of 43 that have no magnetic order. Its competing phases and elements may have used any of our builds. Put on one zero, their energies agreed within 0.13 meV per atom in nine of ten, but about one magnetic run in fifty ended in another state."}, "notes": ["The moments are spins alone, and a site's is that within a sphere whose radius is about 0.4 of its atom's shortest bond.", "Dy is calculated as trivalent, with its 4f electrons held in the core, so their moment and levels are left out. Its PAW file is pslibrary's, regenerated with an added f projector that was set by agreement with VASP.", "r²SCAN leaves the 4f electron of trivalent Ce at the Fermi level, which can make an insulator a metal. A partly filled 4f shell has several states in r²SCAN, and a calculation can end in one that is up to 0.1 eV per atom above the lowest.", "The moment on Ce is the spin alone, without the orbital moment, which opposes the spin and is usually larger."], "caution": "Some of these results are doubtful; see the notes after them.", "values": {"magnetic_order_without_the_4f_moments_of_Dy": "ferromagnetic", "kind_of_order_is_decided_in_this_method": false, "net_moment_without_the_4f_moments_of_Dy_μB_per_formula_unit": 1.0, "magnetisation_without_the_4f_moments_of_Dy_T": 0.049, "site_moments_without_the_4f_moments_of_Dy_μB": {"Ce": 1.01}, "list_of_orders": [{"order": "spins opposed in all of the Ce–Ce pairs at 4.26 Å, none at 7.39 Å and all at 7.94 Å", "energy_meV_per_magnetic_atom": -0.3}, {"order": "spins opposed in all of the Ce–Ce pairs at 4.26 Å, none at 7.39 Å and none at 7.94 Å", "energy_meV_per_magnetic_atom": -0.3}, {"order": "spins opposed in all of the Ce–Ce pairs at 4.26 Å, all at 7.39 Å and none at 7.94 Å", "energy_meV_per_magnetic_atom": -0.1}, {"order": "spins opposed in all of the Ce–Ce pairs at 4.26 Å, all at 7.39 Å and all at 7.94 Å", "energy_meV_per_magnetic_atom": -0.1}, {"order": "parallel spins", "energy_meV_per_magnetic_atom": 0}]}, "structure": {"cell": {"a": 7.394, "b": 4.264, "c": 7.937, "beta": 108.03}, "sites": [["K", "1a", 0, 0, 0], ["K", "1e", 0.5, 0.5, 0], ["Ce", "1f", 0, 0.5, 0.5], ["Dy", "1g", 0.5, 0, 0.5], ["Se", "2m", 0.2469, 0, 0.7124], ["Se", "2n", 0.2724, 0.5, 0.2914]], "relaxed_in": "r²SCAN+rVV10", "starting_structure": "a calculated one from the Alexandria database"}, "ground_state": {"method": "r²SCAN+rVV10", "program": "our DFT code", "energy_above_hull_meV_per_atom": 7}, "notes_on_the_results": {"notes": ["By their coarse meshes of k-points, the list's energies can be several meV off.", "The magnetic order is undecided, since the lowest states are too close to rank with confidence. One of them has opposed spins and no net moment, and the values are for another.", "No state is clearly lower than this one, of those found from nine collinear starts. The list's distances and energies, per Ce, are from rougher runs with fewer k-points, on the structure relaxed from parallel spins. With the full k-points, and relaxed only where that promised a gain, the best other state lies 0.3 meV per Ce lower. That is so slight that parallel spins are shown by convention. The gap depends on the order: in r²SCAN+rVV10 and on the same k-points, another state, with opposed spins and no net moment, has a gap that is 0.07 eV wider. The list leaves out further states, from 0.0 up.", "Beside the open 4f shell of trivalent Ce, the gap in r²SCAN+rVV10 usually opens at the 4f levels, and one of this size was typically a third of HSE06's in our tests."]}}